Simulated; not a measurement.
{"formula": "MnSiO3", "space_group": "P-1", "property": "relaxed structure and formation energy", "method": {"name": "r²SCAN+U (U = 1.7 eV on Mn)", "program": "dft", "known_error": "On oxides and halides with a U in our tests, it missed measured formation enthalpies by 0.03 eV per atom and volumes by 1% on average. Its competing phases and elements may have used one too. Put on one zero, their energies agreed within 0.13 meV per atom in nine of ten, but about one magnetic run in fifty ended in another state."}, "notes": ["A learned potential took the relaxation's first steps, and DFT finished it. No distortion of lower symmetry was looked for, except any that an order of spins or orbitals brings, so the crystal may be unstable against one.", "The hull is built from a list of measured and predicted phases of these elements, in the same method. Most of those were relaxed by a learned potential and then loosely by DFT, which in a few left the potential's cell as it was.", "The energies of the metals with a U, and of O₂, F₂ and Cl₂, each have a shift that is fitted to measured formation enthalpies.", "A label such as Mn1 counts that element's sites, in the structure's order.", "The formation energy is relative to Mn's fitted energy, diamond Si and O₂'s fitted energy.", "In our tests on oxides of divalent Mn or Ni, the gap in r²SCAN with a U was mostly too narrow, by up to 1.8 eV.", "r²SCAN+U can choose the wrong magnetic order, or give one to a crystal that really has none."], "caution": "Some of these results are doubtful; see the notes after them.", "values": {"formation_energy_eV_per_atom": -2.71, "energy_above_hull_meV_per_atom": 0, "band_gap_eV": 3.25, "gap_is_direct": false, "least_direct_gap_eV": 3.3, "density_g_per_cm3": 3.74, "volume_Å3_per_atom": 11.65, "magnetic_order": "ferrimagnetic", "kind_of_order_is_decided_in_this_method": false, "net_moment_μB_per_formula_unit": 1.0, "dimensions_of_bonding": 3, "is_polar": false, "nearest_neighbours_Å": {"Si–O": 1.6, "Mn–O": 2.01}, "neighbours": {"Mn1 and Mn3": "6 O at 2.10 to 2.40 Å [MnO₆ octahedron, uneven bonds, angles 66 to 115°]", "Mn2": "6 O at 2.14 to 2.37 Å [MnO₆ octahedron, uneven bonds, angles 76 to 104°]", "Mn4": "6 O (5 at 2.01 to 2.39 and 1 at 2.86 Å) [1 more O at 2.98 Å]", "Mn5": "7 O (4 at 2.09 to 2.18 and 3 at 2.66 to 2.92 Å) [1 more O at 3.25 Å]", "Si1, Si2, Si3, Si4 and Si5": "4 O at 1.60 to 1.66 Å [SiO₄ tetrahedron, angles 102 to 121°]", "O1, O2, O4, O6 and O8": "1 Si at 1.61 to 1.63 Å and 3 Mn at 2.13 to 2.40 Å", "O3, O5, O7 and O13": "1 Si at 1.60 to 1.61 Å and 2 Mn at 2.01 to 2.22 Å", "O9, O10 and O12": "2 Si at 1.62 to 1.66 Å (129 to 146° apart) and 1 Mn at 2.66 to 2.92 Å", "O11": "1 Si at 1.60 Å and 3 Mn (1 at 2.12, 1 at 2.15 and 1 at 2.86 Å)", "O14 and O15": "2 Si at 1.64 to 1.66 Å (134 to 136° apart) and 1 Mn at 2.27 to 2.39 Å"}, "shortest_distances_of_other_pairs_Å": {"Mn–Si": 2.89, "Si–Si": 2.99, "Mn–Mn": 3.18}, "lowest_mixture_of_other_formulas": [{"formula": "Mn2SiO4", "space_group": "Pnma", "share_of_atoms": 0.7, "formation_energy_eV_per_atom": -2.529, "structure_is_from": "the Materials Project"}, {"formula": "SiO2", "space_group": "P3_221", "share_of_atoms": 0.3, "formation_energy_eV_per_atom": -3.12, "structure_is_from": "the Materials Project"}], "energy_above_that_mixture_meV_per_atom": -4}, "measured": ["Measured at an unlisted temperature: a = 6.707 Å, b = 7.616 Å, c = 11.851 Å, α = 105.67°, β = 92.55° and γ = 94.35° (Narita et al., Mineralogical Journal 8, 329, 1977; COD 1544674). The relaxed volume is 0.5% larger. In the measured cell, the relaxed fractional coordinates put every atom within 0.06 Å of its measured place.", "Measured: density 3.57 g/cm³ (rhodonite, natural mineral, may contain Ca).", "Measured: density 3.72 g/cm³ (298 K).", "Measured: density 3.67 g/cm³ (rhodonite, single crystal, natural crystals, may contain Ca).", "Measured: formation enthalpy -1321 kJ/mol (rhodonite (triclinic pyroxenoid), 298.15 K, calorimetry and phase equilibria).", "Measured: formation enthalpy -307.87 kcal/mol (298 K).", "Measured: formation enthalpy -301.3 kcal/mol (291 K, crystalline).", "Measured: volume 11.50 Å³/atom (diffraction).", "Measured: volume 11.60 Å³/atom (diffraction)."], "structure": {"cell": {"a": 6.706, "b": 7.642, "c": 11.86, "alpha": 105.6, "beta": 92.3, "gamma": 94.4}, "sites": [["Mn", "2i", 0.0285, 0.1229, 0.1467], ["Mn", "2i", 0.1296, 0.316, 0.4455], ["Mn", "2i", 0.1851, 0.5089, 0.7292], ["Mn", "2i", 0.2004, 0.6986, 0.0278], ["Mn", "2i", 0.3464, 0.9657, 0.2925], ["Si", "2i", 0.1507, 0.076, 0.6538], ["Si", "2i", 0.2456, 0.2545, 0.9091], ["Si", "2i", 0.2989, 0.5486, 0.2662], ["Si", "2i", 0.3628, 0.7404, 0.5335], ["Si", "2i", 0.4967, 0.2237, 0.1226], ["O", "2i", 0.0426, 0.0441, 0.3187], ["O", "2i", 0.0587, 0.1544, 0.9587], ["O", "2i", 0.1063, 0.2515, 0.6107], ["O", "2i", 0.11, 0.4053, 0.2689], ["O", "2i", 0.1858, 0.4511, 0.9032], ["O", "2i", 0.1954, 0.5995, 0.5658], ["O", "2i", 0.2603, 0.6961, 0.1951], ["O", "2i", 0.2664, 0.7982, 0.8704], ["O", "2i", 0.2824, 0.9449, 0.5589], ["O", "2i", 0.2984, 0.1398, 0.7765], ["O", "2i", 0.339, 0.0696, 0.1435], ["O", "2i", 0.3897, 0.6762, 0.3932], ["O", "2i", 0.4196, 0.23, 0.3997], ["O", "2i", 0.4481, 0.2587, 0.9927], ["O", "2i", 0.484, 0.4265, 0.2161]], "relaxed_in": "r²SCAN+U (U = 1.7 eV on Mn)", "before_relaxation": {"source": "a measured one from the Crystallography Open Database", "space_group": "P-1", "cell": {"a": 6.707, "b": 7.616, "c": 11.851, "alpha": 105.67, "beta": 92.55, "gamma": 94.35}, "sites": [["Mn", "2i", 0.0283, 0.121, 0.148], ["Mn", "2i", 0.1288, 0.3161, 0.446], ["Mn", "2i", 0.187, 0.5103, 0.7307], ["Mn", "2i", 0.2066, 0.7038, 0.0282], ["Mn", "2i", 0.3481, 0.9634, 0.2964], ["Si", "2i", 0.1517, 0.0774, 0.6549], ["Si", "2i", 0.2451, 0.2557, 0.9108], ["Si", "2i", 0.2976, 0.5482, 0.266], ["Si", "2i", 0.3634, 0.7407, 0.5328], ["Si", "2i", 0.4945, 0.2212, 0.125], ["O", "2i", 0.042, 0.0432, 0.3192], ["O", "2i", 0.0594, 0.1556, 0.9598], ["O", "2i", 0.108, 0.2526, 0.6109], ["O", "2i", 0.1092, 0.4041, 0.2687], ["O", "2i", 0.1913, 0.4523, 0.9042], ["O", "2i", 0.1966, 0.5993, 0.565], ["O", "2i", 0.2595, 0.6931, 0.1939], ["O", "2i", 0.2681, 0.799, 0.8685], ["O", "2i", 0.2876, 0.9477, 0.5625], ["O", "2i", 0.2964, 0.1413, 0.7787], ["O", "2i", 0.3385, 0.0651, 0.1439], ["O", "2i", 0.3836, 0.6806, 0.3924], ["O", "2i", 0.4193, 0.2331, 0.401], ["O", "2i", 0.4459, 0.2549, 0.9952], ["O", "2i", 0.4799, 0.4228, 0.2168]]}}, "notes_on_the_results": {"notes": ["Through its 6 to 7 O, each Mn shares edges with 3 to 6 Mn and 0 to 3 Si, and corners with 4 to 6 Si. Through their 4 O, Si1, Si3 and Si4 each share an edge with 1 Mn, and corners with 5 Mn and 2 Si (Si–O–Si 129 to 146°). Through its 4 O, Si2 shares corners with 7 Mn and 2 Si (Si–O–Si 129 to 136°). Through its 4 O, Si5 shares edges with 2 Mn, and corners with 4 Mn and 2 Si (Si–O–Si 134 to 136°).", "Another structure of this formula, one from the Materials Project in space group P2_1/c, lies 4 meV per atom above the crystal, which counts as a tie, and has nearly the same volume.", "The relaxed crystal is itself among the listed phases, one from the Materials Project, and the Materials Project or the COD lists a sample in its space group.", "The magnetic order is undecided, since the lowest states are too close to rank with confidence.", "The gap depends on the order: in r²SCAN+U and on the same k-points, another state, with opposed spins and no net moment, has a gap that is 0.08 eV wider.", "Occupations of the d shells' natural orbitals, out of 1 for each spin, with U = 1.7 eV on Mn: Mn1, majority 1.00 × 3, 0.99 × 2 and minority 0.09, 0.07, 0.03 × 2, 0.02; Mn2, majority 1.00 × 3, 0.99 × 2 and minority 0.08 × 2, 0.02 × 3; Mn3, majority 1.00 × 3, 0.99 × 2 and minority 0.08 × 2, 0.03, 0.02 × 2; Mn4, majority 1.00 × 3, 0.99 × 2 and minority 0.09, 0.06, 0.04 × 2, 0.03. Other sites are left out.", "The band gap runs from the top of the valence bands at the zone-boundary point k = (0.5, 0, −0.5) in the minority spin to the bottom of the conduction bands at Γ in the other. The least direct gap within one spin lies at Γ. Here k is in the reciprocal axes of the conventional cell."]}, "run_times": {"relaxation_and_ground_state": ["The learned potential PET-OMat, first guess at the structure, which DFT may not use (50 atoms): 16 s on 4 vCPUs (Intel Xeon).", "r²SCAN+U single point, 7 runs (spin-polarised): from 43 s to 2.8 min (both of those: 100 atoms, 9 k-points, light settings) on 4 vCPUs, summing to 10 min.", "r²SCAN+U single point, 56 runs (spin-polarised): from 11 s (50 atoms, 18 k-points, light settings) to 2.2 min (100 atoms, 48 k-points) on 16 vCPUs, summing to 29 min.", "r²SCAN+U relaxation, 2 runs (spin-polarised): 5 s (50 atoms, 18 k-points, 6 steps) and 10 s (100 atoms, 48 k-points, 5 steps) on one H100 GPU.", "r²SCAN+U relaxation, 2 runs (spin-polarised, 5 steps): 8.7 min (50 atoms, 96 k-points) and 9.2 min (100 atoms, 48 k-points) on 16 vCPUs (Intel Xeon).", "r²SCAN+U single point with band energies, 2 runs (50 atoms, 96 k-points, spin-polarised): 8 s (bands at 51 k-points) and 9 s (bands at 96 k-points) on one H100 GPU.", "Together these used 13 vCPU-hours and 32 s of an H100."]}}